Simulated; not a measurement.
{"formula": "Ba2AgN", "space_group": "R3m", "property": "effective masses", "method": {"name": "r²SCAN+rVV10 without spin–orbit coupling or phonons, as the bare bands' conductivity masses, averaged over each edge's carriers at 300 K", "program": "The DFT code and BoltzTraP2 26.3.1", "known_error": "In our tests against HSE06 with spin–orbit coupling, r²SCAN's mean masses were 8% off for the electrons of 12 semiconductors and 13% off for the holes of nine, which were mostly too light."}, "notes": ["A carrier's mass is the harmonic mean over directions.", "The distance to the next band is the least at one k-point, among the states within 0.1 eV of the edge.", "Coordinates of k are in the reciprocal axes of the conventional cell."], "caution": "The crystal's structure or ground state is in some doubt; see the notes after the results.", "values": {"electron_mass_mₑ": 0.31, "electron_masses_by_direction_mₑ": {"in the ab plane": 0.32, "along c": 0.28}, "electron_density_of_states_mass_mₑ": 0.35, "effective_density_of_conduction_states_at_300_K_per_cm3": 5.1e+18, "conduction_bottom_at": "zone-boundary point k = (0, 0, 1.5)", "distance_to_the_next_conduction_band_eV": 0.57, "hole_mass_mₑ": 0.73, "hole_masses_by_direction_mₑ": {"in the ab plane": 0.69, "along c": 0.8}, "hole_density_of_states_mass_mₑ": 4.2, "effective_density_of_valence_states_at_300_K_per_cm3": 2.1e+20, "valence_top_at": "near k = (0.29, 0.3, 1.42)", "distance_to_the_next_valence_band_eV": 0.53}, "structure": {"cell": {"a": 3.997, "c": 24.485}, "sites": [["Ba", "3a", 0, 0, 0], ["Ba", "3a", 0, 0, 0.2113], ["Ag", "3a", 0, 0, 0.4394], ["N", "3a", 0, 0, 0.606]], "relaxed_in": "r²SCAN+rVV10", "starting_structure": "a calculated one from the Alexandria database"}, "ground_state": {"method": "r²SCAN+rVV10", "program": "dft", "energy_above_hull_meV_per_atom": 82, "magnetic_order": "none"}, "notes_on_the_results": {"notes": ["The remaining notes are on the crystal's structure and ground state.", "At its size, the gap in r²SCAN+rVV10 is typically 20 to 40% too narrow, by our tests, and can be under half the real one."]}, "run_times": {"this_property": ["r²SCAN+rVV10 single point with band energies, 7 runs (4 atoms, 242 k-points): from 8 s (bands at 1 k-point) to 25 s (bands at 320 k-points) on 4 vCPUs (AMD EPYC), summing to 1.9 min.", "BoltzTraP2, band interpolation and Boltzmann transport (4 atoms, 2 bands, 778 irreducible k-points): 36 s on 4 vCPUs (AMD EPYC).", "Together these used 10 vCPU-minutes."]}}